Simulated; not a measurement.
{"property": "adsorption energy", "adsorbate": "Si2Cl6", "adsorbate_name": "hexachlorodisilane", "adsorbate_formula": "Cl6Si2", "surface": "bare Pd(111)", "series": ["Adsorption of Si2Cl6 on the close-packed faces of bare metals, changing the metal"], "definition": "The energy of the slab with one adsorbate, less those of the relaxed clean slab and the free adsorbate, so that a negative one means binding. It has no zero-point, thermal or spin–orbit term.", "method": "Plane-wave PAW DFT, with a dipole correction and Gaussian smearing of 0.2 eV, extrapolated to none. r²SCAN+rVV10 relaxed the slabs at a cutoff of 570 eV with a shifted 2×2 mesh, and their energies are single points with a shifted 3×3 mesh. rev-vdW-DF2 and vdW-DF2 each relaxed the lowest structure and its references again, with no search of its own (so a looser form may be lower in it) and with the slab scaled to its own lattice, at 510 eV (570 for vdW-DF2). The free adsorbate is in a box, at Γ with 0.01 eV of smearing. The DFT code's cutoffs are the middle of a smooth edge, and its single points have its search for lower electronic states. The slab's runs have no spin, though r²SCAN+rVV10 would lower the clean one's free energy at this smearing by 0.43 eV by making it magnetic, which is probably an artefact.", "slab": "The slab was cut from the bulk crystal, with 4 atomic layers. The lowest 2 are held at the bulk's places. Its cell has 64 Pd, and one adsorbate on one side, which is 0.95 per nm².", "search": "The learned potential PET-MAD with D3 and another learned potential proposed poses from 240 starts and 48 further moves. DFT took a few steps in 9 trials, and went on to relax 3. The search was for the whole molecule, and didn't look for its reactions, whose products may lie much lower. Starts were put in contact, so a barrier may lie between the gas and a structure here.", "known_errors": "Against 16 measured energies of NH₃ and small organic molecules on Cu, Ag, Au and Pt, r²SCAN+rVV10 failed our check. It missed them by 0.22 eV on average (31% of their mean), always binding too strongly, and changes between like cases by 0.22 eV (42%). The other methods' errors in the energies were 11% in rev-vdW-DF2, 34% in vdW-DF2 and 55% in RPBE (4 cases). None of those adsorbates had Cl or Si. Against the RPA on its own structures, on Cu, Ru, Mo and TiN, r²SCAN+rVV10 bound molecules more strongly by 0.42 eV on average (44%, in 38 cases), and atoms and radicals by 0.45 eV (12%, in 17). rev-vdW-DF2 did so by 21% and 13%. In 70 random cases, two searches that were at least as thorough as this one differed by over 0.05 eV in five (by up to 1.2 eV, or about 50%), and in a sixth only one of them found a minimum with the molecule whole. So a lower structure is missed in a few per cent or more. In 25 cases, 1.3 to 2 times the area moved the energy by 0.02 eV on average (1%), and 0.19 at most. On ten metallic faces two more held layers moved CO's and O's energies by 0.06 eV on average (2%), and by 0.13 at most.", "adsorption_energy_eV": {"r²SCAN+rVV10": -1.18, "rev-vdW-DF2": -0.82, "vdW-DF2": -0.63}, "agreement": "The 3 functionals agree on the sign. They span 0.55 eV, or 47% of r²SCAN+rVV10's value.", "lower_product_from_another_start": {"about": "So in r²SCAN+rVV10 the whole adsorbate is at best metastable. The barrier to this wasn't calculated and may be high, and other products may lie lower.", "binding": "It is split into Cl3Si (bonded to the surface's Pd), 2 × Cl (bonded to the surface's Pd) and ClSi (bonded to the surface's Pd). Within the adsorbate 1 Si–Si and 2 Si–Cl bonds opened.", "energy_from_the_same_zero_eV": {"r²SCAN+rVV10": -4.71, "rev-vdW-DF2": -3.99, "vdW-DF2": -2.42}}, "log10_of_the_desorption_rate_per_s": {"about": "Only an estimate, which takes the binding energy for the barrier. Its prefactor of 1e16 per second is assumed, and could be off by two or three powers of ten. Each 0.1 eV of error in the energy is about another, and r²SCAN+rVV10 mostly binds too strongly, so the true rate is probably higher, and may lie outside the range. A reaction may come first.", "150 °C": {"r²SCAN+rVV10": 2, "range_over_the_functionals": [2, 8]}, "300 °C": {"r²SCAN+rVV10": 6, "range_over_the_functionals": [6, 10]}}, "in_r²SCAN+rVV10": {"geometry": {"about": "A bond here is a distance within 0.4 Å of the sum of two covalent radii, or 0.3 Å with H.", "binding": "4 of its Cl are each bonded to 1 Pd of the surface.", "bonds_to_the_surface": {"adsorbate Cl (which had bonds to 1 Si) to surface Pd": {"ang": [2.75, 2.75, 2.75, 2.75], "bond_index_ICOBI": [0.08, 0.08, 0.07, 0.07]}}, "height_of_its_lowest_Cl_over_the_outermost_Pd_ang": 2.72, "its_most_changed_bonds_free_and_adsorbed_ang": {"Si–Si": [[2.327, 2.363]], "Si–Cl": [[2.033, 2.05], [2.034, 2.05], [2.033, 2.049], [2.034, 2.049]]}, "largest_move_in_the_slab_but_for_H_ang": {"Pd": 0.03}, "shortest_distance_to_its_periodic_images_ang": 6.01}, "parts_of_the_energy_eV": {"straining_the_slab": 0.01, "straining_the_adsorbate": 0.12, "between_its_periodic_images_without_the_slab": -0.01, "joining_the_two_in_those_shapes": -1.3}, "rVV10's_term_within_the_whole_eV": -0.78, "bader_charges_e": {"net_on_the_adsorbate's_atoms": -0.02, "at_its_closest_bonds_before_and_after": {"adsorbate Cl (which had bonds to 1 Si)": [-0.76, -0.75], "surface Pd": [-0.03, 0.01]}}, "dipole_of_the_free_adsorbate_debye": 0.0, "work_function_clean_and_covered_eV": [5.33, 4.63], "d_band_centre_of_the_clean_site_from_the_fermi_level_eV": {"Pd": -1.82}, "other_relaxed_structures": [{"binding": "2 of its Cl are each bonded to 1 Pd of the surface.", "closest_bonds": ["adsorbate Cl (which had bonds to 1 Si) to surface Pd, 2.71 Å", "adsorbate Cl (which had bonds to 1 Si) to surface Pd, 2.71 Å"], "energy_from_the_same_zero_eV": -1.12}], "structure": {"about": "In Å, from the slab's nearest atom, with z along the outward normal.", "cell_ang": [[11.004, 0.0, 0.0], [-5.502, 9.529, 0.0], [0.0, 0.0, 28.0]], "adsorbate": ["Si 3.77 0.59 3.58", "Cl 1.19 -0.90 5.52", "Si 1.73 -0.60 3.57", "Cl 0.21 0.47 2.70", "Cl 1.90 -2.44 2.70", "Cl 5.29 -0.48 2.70", "Cl 3.61 2.43 2.70", "Cl 4.31 0.89 5.52"], "nearest_atoms_of_the_slab": ["Pd 0.00 0.00 0.00", "Pd 5.51 -0.02 0.00", "Pd 1.39 -2.40 0.00", "Pd 4.12 2.38 -0.01", "Pd 1.37 2.38 -0.04", "Pd 4.13 -2.40 -0.04", "Pd -1.38 2.38 -0.03", "Pd 2.75 4.76 -0.04", "Pd 2.76 -4.79 -0.03", "Pd 6.89 -2.40 -0.04", "Pd 2.75 -0.01 -0.02"]}}, "as_the_other_functionals_relaxed_it": {"rev-vdW-DF2": {"lattice_longer_by_percent": 0.6, "binding": "Its Cl is near enough to the surface's Pd for a long or partial bond.", "distance_from_its_Cl_to_Pd_ang": 2.84}, "vdW-DF2": {"lattice_longer_by_percent": 5.1, "binding": "No atom of it is within bonding distance of the surface, and it has no ordinary hydrogen bond.", "distance_from_its_Cl_to_Pd_ang": 3.29}}, "orbital_levels_from_the_vacuum_eV": {"about": "An empty level within 1.2 eV of the vacuum is left out.", "r²SCAN+rVV10": {"free_adsorbate": {"highest_filled": -7.79, "lowest_empty": -1.72}}}, "runs_below": "They are those on the slab with its adsorbate, and any that ran out of memory. The references' had like inputs, and are left out with their warnings. The first steps were stopped after six on purpose, which the DFT code can call a failure.", "run_times": ["relaxations with a learned potential, and not DFT (72 atoms): 11 s on one shared H100.", "search for poses with the learned potential PET-MAD-S 1.6.0 and D3 (72 atoms): 1,103 s on 16 vCPUs (AMD EPYC).", "r²SCAN+rVV10 first steps from several poses in the DFT code, 3 runs (72 atoms): 627 to 1,522 s each on 8 vCPUs (Intel Xeon).", "r²SCAN+rVV10 relaxation, 3 runs (72 atoms): 240 to 1,259 s each on 8 vCPUs (Intel Xeon).", "r²SCAN+rVV10 single point, 3 runs (72 atoms): 312 to 1,515 s each on 8 vCPUs (AMD EPYC, Intel Xeon).", "rev-vdW-DF2 relaxation, 2 runs (72 atoms): 393 to 410 s each on 8 vCPUs (Intel Xeon).", "rev-vdW-DF2 single point, 2 runs (72 atoms): 131 to 143 s each on 8 vCPUs (AMD EPYC).", "vdW-DF2 relaxation, 2 runs (72 atoms): 738 to 958 s each on 8 vCPUs (AMD EPYC, Intel Xeon).", "vdW-DF2 single point, 2 runs (72 atoms): 103 to 131 s each on 16 vCPUs (Intel Xeon)."]}